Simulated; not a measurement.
{"formula": "Mo2C", "space_group": "Pbcn", "property": "relaxed structure and ground state", "method": {"name": "r²SCAN", "program": "VASP 6.6.1", "in_general": "The crystal is relaxed with density functional theory in VASP, a plane-wave PAW code, using r²SCAN, a meta-GGA functional, with spin. DFT starts from a learned potential's guess (PET-MAD or PET-OMat) where that lies near the starting structure, and from the starting structure too where the guess goes far. A few collinear magnetic orders are tried wherever a moment survives, and the relaxation keeps the starting symmetry unless such an order lowers it. All this is at 0 K, for perfectly ordered crystals, without zero-point energy, spin–orbit coupling, a Hubbard U or long-range dispersion forces. VASP gives the energies, forces and stresses, and our own optimiser moves the atoms and the cell, with the stress corrected for the finite cutoff."}, "values": {"volume_Å3_per_atom": 12.41, "density_g_per_cm3": 9.09, "formation_energy_eV_per_atom": -0.135, "cohesive_energy_eV_per_atom": 6.42, "band_gap_eV": 0.0, "magnetic_order": "none"}, "structure": {"cell": {"a": 4.724, "b": 6.054, "c": 5.209}, "sites": [["Mo", "8d", 0.2451, 0.1218, 0.0795], ["C", "4c", 0, 0.3776, 0.25]], "relaxed_in": "r²SCAN", "starting_structure": "a calculated one from the Materials Project", "before_relaxation": {"space_group": "Pbcn", "cell": {"a": 4.729, "b": 6.053, "c": 5.21}, "sites": [["Mo", "8d", 0.2455, 0.122, 0.0795], ["C", "4c", 0, 0.3775, 0.25]]}}, "notes_on_the_results": {"notes": ["Relaxed Mo₂C: space group Pbcn, 12 atoms in the primitive cell, 12.41 Å³ per atom, 9.09 g/cm³", "Neighbours: Mo has 3 C (2 at 2.10 and 1 at 2.13 Å) and 12 Mo at 2.87 to 3.03 Å. C has 6 Mo (4 at 2.10 and 2 at 2.13 Å) [CMo₆ octahedron].", "Formation energy: −0.135 eV per atom, from bcc Mo (space group Im-3m) and graphite (space group P6_3/mmc).", "Cohesive energy: 6.42 eV per atom, from free atoms. The elements' own are Mo 5.61, C 7.61.", "Magnetism: no moments. No lower state came from starting with parallel spins.", "Band gap (r²SCAN): none, so it is a metal. The density of states at the Fermi level, averaged over about 0.1 eV, is 0.51 per eV per atom."]}, "run_times": {"this_calculation": ["VASP, r²SCAN single point, 3 runs (12 atoms, light settings): from 3.9 min (36 k-points, spin-polarised) to 9.3 min (160 k-points, spin-polarised) on 4 vCPUs, summing to 17 min.", "VASP, r²SCAN single point (12 atoms, 300 k-points): 2.6 min on 16 vCPUs (AMD EPYC).", "The learned potential PET-OMat, finite-difference Hessian to precondition DFT's relaxation, 2 runs (12 atoms): 10 to 11 s each on 4 vCPUs (Intel Xeon).", "VASP, r²SCAN relaxation, 2 runs (12 atoms): 3.6 min (150 k-points, 3 steps) and 7.8 min (300 k-points, 2 steps) on 16 vCPUs (Intel Xeon).", "VASP, r²SCAN single point with band energies (12 atoms, 300 k-points, bands at 148 k-points): 10 min on 16 vCPUs (Intel Xeon).", "Together these used 7.6 vCPU-hours."]}}